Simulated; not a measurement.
{"formula": "Ge(SeO3)2", "space_group": "P2_1/c", "property": "point defect", "of": {"defect": "Cl on O's site", "site": ["O", "4e", 0.2882, 0.7128, 0.5872]}, "method": {"name": "r²SCAN supercell at one k-point, searched from several starting structures in PBEsol, corrected for its size, and set against HSE06's band edges", "program": "VASP 6.6.1, with our DFT code for the band edges and the permittivity, and pydefect 0.10.1 for the correction", "known_error": "Twenty donors' levels were 0.15 eV from measured ones on average, but the seven deeper than 0.1 eV were 0.4 off and the worst 1.4; formation energies were 0.5 eV off for Schottky and Frenkel pairs, nearly all in halides, and a like calculation of neutral oxygen vacancies was 0.8 eV off."}, "notes": ["The remaining notes are on the crystal's structure and ground state.", "The gap in r²SCAN is typically 20 to 30% too narrow, by our tests."], "caution": "Some of these results are doubtful; see the notes after them.", "values": {"host_band_gap_eV": 5.83, "stable_charges": [1, 0, -1], "transition_levels": [{"charges": "+1/0", "above_valence_band_eV": 2.81, "below_conduction_band_eV": 3.02}, {"charges": "0/-1", "above_valence_band_eV": 4.06, "below_conduction_band_eV": 1.77}], "formation_energy_with_fermi_level_at_valence_band_top_eV": {"+1": -0.33, "0": 2.48, "-1": 6.53}, "formation_energy_with_fermi_level_in_mid_gap_eV": 2.48, "growth_for_these_energies": {"favours_the_defect": "most", "chemical_potentials_from_elements_at_0_K_eV": {"Cl": -1.2, "O": -1.17}, "in_equilibrium_with": ["Cl₂ gas at 1000 K and 1 bar", "elemental Se", "solid GeO₂ from the Materials Project"]}, "unpaired_electrons": {"+1": 0, "0": 1, "-1": 0}, "capture_of_a_carrier": {"charge_before": 1, "captures": "electron", "zero_phonon_line_eV": 3.02, "relaxation_energy_eV": 1.61, "mean_phonon_energy_meV": 49, "huang_rhys_factor": 32.9, "classical_barrier_to_nonradiative_capture_eV": 0.31, "emission_peak_if_radiative_eV": 1.41, "emission_width_at_300_K_eV": 0.77}}, "structure": {"cell": {"a": 5.067, "b": 6.879, "c": 8.83, "beta": 124.1}, "sites": [["Ge", "2a", 0, 0, 0], ["Se", "4e", 0.3106, 0.1727, 0.7964], ["O", "4e", 0.1951, 0.0891, 0.242], ["O", "4e", 0.2882, 0.7128, 0.5872], ["O", "4e", 0.2839, 0.1604, 0.9828]], "relaxed_in": "r²SCAN", "starting_structure": "a calculated one from the Materials Project"}, "ground_state": {"method": "r²SCAN", "program": "our DFT code", "energy_above_hull_meV_per_atom": 0, "magnetic_order": "none"}, "notes_on_the_results": {"notes": ["Charges from +1 to −1 were calculated, in a supercell of 72 atoms whose images lie 10.1 Å apart. There, at one mean-value k-point, away from Γ, VASP relaxed 14 defect structures with PBEsol, and then, with r²SCAN, the best at each charge that the defect held. A relaxation stops, often at its first step in the second functional, once it is predicted to gain under 4 meV more in the first or 8 meV in the second, and that gain is counted. One that runs out of steps may have up to 50 meV left. The size correction (after Kumagai and Oba) uses a static permittivity of 6.4 to 8.9 by axis. Of three sites it is on the one that is lowest at a charge of +1, by 0.21 and 0.23 eV in PBEsol. Its other charges were started only there, and on another site its levels may differ.", "Aligned by the mean electrostatic potential, HSE06's valence-band top lies 0.70 eV below r²SCAN's, and its conduction-band bottom 0.43 eV above r²SCAN's, whose gap is 4.70 eV with the supercell's settings. Unless it is said below, a deep level stays put while those edges move, so its depth changes by that edge's shift.", "At a charge of +1, it has 1 Se at 2.22 Å and 1 Ge at 2.52 Å, where O had 1 Se at 1.71 Å and 1 Ge at 1.90 Å, and lies 0.5 Å off the site. At a charge of 0, with one unpaired electron and 62% of the atoms' spin on one Se, it has 1 Ge at 2.24 Å, where O had 1 Se at 1.71 Å and 1 Ge at 1.90 Å (of which 1 Se is now 2.78 Å away), and lies 0.5 Å off the site, and one Se atom has moved 0.8 Å away from the defect's site. At a charge of −1, it has 1 Ge at 2.20 Å, where O had 1 Se at 1.71 Å and 1 Ge at 1.90 Å (of which 1 Se is now 3.05 Å away), and lies 0.5 Å off the site, and one Se atom has moved 1.1 Å away from the defect's site.", "At a charge of +1 the defect can capture an electron from the conduction-band bottom, which frees 3.02 eV. The atoms then move, by 5.5 amu^½ Å in mass-weighted distance, and give 1.61 eV to phonons, so the emission peaks at 1.41 eV. Of that relaxation, 0.30 eV is the correction for the cell's size, mostly for the ions' polarisation beyond it. The motion and its forces are only those within the cell. By the forces that set off that motion, the phonons' mean energy is 49 meV, and so the Huang–Rhys factor is 33. That makes the band 0.66 eV wide at half its height in the cold, and 0.77 eV at 300 K. The two states' parabolas cross 0.31 eV up, which is the classical barrier to capture without light. Any error in HSE06's gap passes into these energies. Stiff modes rule the phonons' mean energy, so the Huang–Rhys factor is a lower bound. The electron is taken from its band's edge, though by this method it first traps itself in this crystal, by 0.71 eV, which would lower the zero-phonon line by as much. In our tests in GaN, this method's emission peaks were 0.15 to 0.9 eV too low.", "Cl₂ and O₂ are taken as no richer than at 1000 K and 1 bar, and all else is at 0 K. With the Fermi level less than 0.33 eV above the valence-band top its energy is below zero, so it would form until it had pushed the Fermi level back. The supercell's shape and volume were held, and the strain around this Cl reaches its images, so the formation energies may be too high or too low.", "Only the nearest neighbours are listed, so longer bonds may be left out. HSE06 often makes so wide a gap too narrow, by a few tenths of an eV or, in the widest, by over 2 eV, so levels may lie further from one edge or both than is given, and one just inside the true gap may be missed. The edges' error also passes into the formation energies of charged states, and of those with a shallow or localised carrier."]}, "run_times": {"this_property": ["Our DFT code, r²SCAN single point (18 atoms, 40 k-points): 8 s on 4 vCPUs (AMD EPYC).", "Our DFT code, HSE06 single point with band energies (18 atoms, 24 k-points, bands at 5 k-points): 74 s on 16 vCPUs (AMD EPYC).", "Our DFT code, r²SCAN single point with band energies (18 atoms, 72 k-points, bands at 4 k-points): 12 s on 4 vCPUs (AMD EPYC).", "Our DFT code, r²SCAN DFPT Γ-point phonons, permittivity and Born charges with their ground state (18 atoms, 40 k-points, further k-points of its own for the field's response): 30 s on 16 vCPUs (AMD EPYC).", "pydefect, finite-size charge corrections, 14 runs: 3 to 4 s each on 4 vCPUs (AMD EPYC), summing to 44 s.", "Its runs, timed or not, include those on the perfect crystal, and any on an element, but not those behind its hull of competing phases."]}}